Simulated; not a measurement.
{"formula": "RbKSnSeS2", "space_group": "P-1", "property": "band gap under pressure", "method": {"name": "r²SCAN+rVV10, from cells of slightly less and more volume with the shape and atoms relaxed, at 0 K", "program": "dft", "known_error": "In our tests of r²SCAN on nine mostly stiff crystals without moments, the gap's dE/d ln V was on average 1.0 eV from the measured one and its dE/dP 7 meV per GPa, though a soft crystal's error per GPa can be many times that."}, "notes": ["The slopes leave out spin–orbit coupling, which can change them.", "The remaining notes are on the crystal's structure and ground state.", "The gap in r²SCAN+rVV10 is typically 20 to 30% too narrow, by our tests."], "caution": "Some of these results are doubtful; see the notes after them.", "structure": {"cell": {"a": 6.867, "b": 7.622, "c": 8.467, "alpha": 76.39, "beta": 72.26, "gamma": 65.84}, "sites": [["Rb", "2i", 0.1707, 0.4474, 0.1745], ["K", "2i", 0.4088, 0.7863, 0.3749], ["Sn", "2i", 0.1426, 0.936, 0.8063], ["Se", "2i", 0.1337, 0.1899, 0.564], ["S", "2i", 0.2345, 0.0265, 0.0306], ["S", "2i", 0.3357, 0.6089, 0.769]], "relaxed_in": "r²SCAN+rVV10", "starting_structure": "a calculated one from the Open Quantum Materials Database"}, "values": {"gap_slope_with_pressure_meV_per_GPa": 45.3, "gap_slope_with_log_volume_eV": -0.81, "least_direct_gap_slope_with_log_volume_eV": 0.04, "hydrostatic_bulk_modulus_GPa": 17.8}, "ground_state": {"method": "r²SCAN+rVV10", "program": "dft", "energy_above_hull_meV_per_atom": 0, "band_gap_eV": 2.41, "band_gap_with_spin_orbit_eV": 2.4, "magnetic_order": "none"}, "notes_on_the_results": {"notes": ["With 2% less and more volume (steps of 0.02 in ln V), and the shape and atoms relaxed, the pressure changes by +0.37 and −0.34 GPa, which is a bulk modulus of 17.8 GPa. Each 1% of volume changes a by 0.39%, b by 0.31% and c by 0.35%, and the angles too.", "The r²SCAN+rVV10 gap changes by +16 meV when squeezed and by −16 meV when stretched, so dE/d ln V is −0.81 eV and dE/dP is 45.3 meV per GPa.", "The least direct gap changes by −1 meV when squeezed and by 0 meV when stretched, so its dE/d ln V is 0.04 eV and its dE/dP is −2.3 meV per GPa.", "A slope of under 1 eV in the volume is within the method's error, so even its sign is unsure."]}, "run_times": {"this_property": ["r²SCAN+rVV10 relaxation in a fixed cell, 11 runs (12 atoms, 120 k-points): from 8 s to 47 s (both of those: 1 step) on 16 vCPUs, summing to 4.6 min.", "r²SCAN+rVV10 single point with band energies, 3 runs (12 atoms, 36 k-points, bands at 77 k-points): 11 to 15 s each on 16 vCPUs (Intel Xeon), summing to 38 s.", "Together these used 84 vCPU-minutes."]}}